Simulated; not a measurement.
{"formula": "SnO2", "space_group": "Pa-3", "property": "lattice thermal conductivity", "of": {"temperature_K": 600}, "method": {"name": "the phonons' Boltzmann equation with three-phonon, four-phonon and isotope scattering, and wave-like tunnelling between branches, on forces from r²SCAN", "program": "The DFT code, phono3py 4.13 and FourPhonon 1.3, with our own scripts for the force constants", "known_error": "In our test of r²SCAN near 300 K on 44 crystals that are bonded in three dimensions, it lay typically 13% above single crystals' measured values and 50% above polycrystals', and one in ten was off by a factor of 2."}, "notes": ["The conductivity is a mean over directions, for the perfect lattice as it is at 0 K, whether or not that survives to this temperature.", "The force constants were fitted to the forces in 62 randomly displaced supercells, with Born charges found by perturbation theory with r²SCAN.", "The strongest bonds set the cubic forces' share, which says little of a loosely held atom.", "The carriers' medians are weighted by the heat that each mode carries, and that of the free path needn't be the product of the other two. These medians follow whichever modes still carry the heat, so more scattering can raise them.", "Branches are counted from the lowest at each wavevector.", "The phonons' mesh has 729 wavevectors, and a listed mode's share of the heat is that of all its equivalent wavevectors together. The modes nearest Γ also stand for the longer waves that the mesh misses, so their shares, and those of the lowest frequencies, depend on the mesh.", "Tunnelling between branches is in the conductivity, and is left out of the shares of the heat and of the medians.", "The grains' walls are taken to scatter every phonon.", "Wavevectors q are in the reciprocal axes of the conventional cell.", "The values leave out spin–orbit coupling.", "The remaining notes are on the crystal's structure and ground state.", "The gap of an oxide of Zn, Cd, In or tetravalent Sn in r²SCAN is often half the real one."], "structure": {"cell": {"a": 5.101}, "sites": [["Sn", "4a", 0, 0, 0], ["O", "8c", 0.3397, 0.3397, 0.3397]], "relaxed_in": "r²SCAN", "starting_structure": "a calculated one from the Materials Project"}, "values": {"conductivity_W_per_m_K": 9.2, "isotopically_pure_conductivity_W_per_m_K": 9.4, "conductivity_in_100_nm_grains_W_per_m_K": 6.6, "frequency_below_which_heat_is_carried_in_100_nm_grains_cm-1": {"50%": 121, "90%": 266}, "percent_of_heat_by_the_lowest_three_branches_in_100_nm_grains": 50, "lattice_thermal_diffusivity_mm2_per_s": 2.7, "isochoric_heat_capacity_MJ_per_m3_K": 3.44, "heat_carriers": {"median_free_path_nm": 20, "median_speed_km_per_s": 3.4, "median_lifetime_ps": 5.4, "percent_of_heat_capacity_that_carries_half_the_heat": 1.3}, "frequency_below_which_heat_is_carried_cm-1": {"50%": 89, "90%": 237}, "percent_of_heat_by_frequency_cm-1": {"0 to 50": 15, "50 to 100": 40, "100 to 150": 14, "150 to 200": 17, "200 to 250": 5, "250 to 300": 3, "300 to 350": 1, "over 350": 4}, "percent_of_heat_by_branch": {"1": 19, "2": 19, "3": 25, "4": 3, "5": 3, "6": 5, "7 to 36": 27}, "modes_that_carry_the_most_heat": [{"branch": 3, "at": "q = (1/9, 0, 0)", "equivalent_wavevectors": 6, "frequency_cm-1": 51, "speed_km_per_s": 6.9, "lifetime_ps": 43, "percent_of_heat": 11.0}, {"branch": 3, "at": "q = (1/9, 1/9, 0)", "equivalent_wavevectors": 12, "frequency_cm-1": 72, "speed_km_per_s": 6.7, "lifetime_ps": 16, "percent_of_heat": 6.6}, {"branch": 1, "at": "q = (1/9, 1/9, 0)", "equivalent_wavevectors": 12, "frequency_cm-1": 38, "speed_km_per_s": 3.4, "lifetime_ps": 37, "percent_of_heat": 3.9}, {"branch": 2, "at": "q = (1/9, 0, 0)", "equivalent_wavevectors": 6, "frequency_cm-1": 29, "speed_km_per_s": 4.0, "lifetime_ps": 38, "percent_of_heat": 3.2}, {"branch": 1, "at": "q = (1/9, 0, 0)", "equivalent_wavevectors": 6, "frequency_cm-1": 29, "speed_km_per_s": 3.8, "lifetime_ps": 38, "percent_of_heat": 3.0}, {"branch": 2, "at": "q = (1/9, 1/9, 0)", "equivalent_wavevectors": 12, "frequency_cm-1": 41, "speed_km_per_s": 4.0, "lifetime_ps": 17, "percent_of_heat": 2.5}, {"branch": 2, "at": "q = (2/9, 1/9, 1/9)", "equivalent_wavevectors": 24, "frequency_cm-1": 66, "speed_km_per_s": 3.4, "lifetime_ps": 12, "percent_of_heat": 1.9}, {"branch": 3, "at": "q = (1/9, 1/9, 1/9)", "equivalent_wavevectors": 8, "frequency_cm-1": 89, "speed_km_per_s": 6.7, "lifetime_ps": 7.2, "percent_of_heat": 1.8}], "heat_capacity_weighted_anharmonic_linewidth_percent_of_frequency": 2.3, "cubic_forces_at_classical_thermal_displacements_percent_of_harmonic": 18, "four_phonon_percent_of_heat_carrying_phonons_scattering": 5, "tunnelling_percent_of_conductivity": 5}, "ground_state": {"method": "r²SCAN", "program": "dft", "energy_above_hull_meV_per_atom": 99, "magnetic_order": "none"}, "notes_on_the_results": {"notes": ["The conductivity would be 5% higher without four-phonon scattering, and unchanged in the relaxation-time approximation.", "Our own correction for the longest sound waves, which phono3py's mesh samples poorly, gives 12% of the conductivity.", "Tunnelling isn't calculated again for the mean values without four-phonon scattering, with one isotope of each element and in grains, but is held at 0.49 W/(m K).", "By the fitted force constants, the lowest optical mode at Γ is 110 cm⁻¹, with 66% of its kinetic energy on Sn and 34% on O; and the lowest mode of the waves that double the cell, at X, is 103 cm⁻¹, moving the atoms mostly across the wavevector, with 86% of its kinetic energy on Sn and 14% on O.", "A separate calculation of its harmonic spectrum, by frozen waves, found no imaginary mode at its own wavevectors.", "The remaining notes are on the crystal's structure and ground state.", "The crystal lies 99 meV per atom above another structure of this formula, one from the Materials Project in space group P4_2/mnm."]}, "run_times": {"this_property": ["Drawing of randomly displaced supercells: 1 s on 4 vCPUs (Intel Xeon).", "r²SCAN single point, 58 runs: from 9 s (48 atoms, 12 k-points) to 31 s (60 atoms, 16 k-points) on 16 vCPUs, summing to 13 min.", "r²SCAN single point, 8 runs (36 atoms, 18 k-points): 20 to 24 s each on 4 vCPUs (AMD EPYC), summing to 2.9 min.", "r²SCAN DFPT permittivity and Born charges with their ground state (12 atoms, 108 k-points, further k-points of its own for the field's response): 16 s on 16 vCPUs (AMD EPYC).", "phono3py and FourPhonon, phonon Boltzmann transport with three-phonon scattering and randomly sampled four-phonon processes, after a fit of force constants to given forces (12 atoms, 729 three-phonon q-points): 69 s on 16 vCPUs (Intel Xeon).", "Together these used 4.1 vCPU-hours."]}}